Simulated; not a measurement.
{"formula": "CeO2", "space_group": "Fm-3m", "property": "a dopant's or impurity's charge states, levels and formation energy", "of": {"defect": "B on Ce's site"}, "series": ["Guests on Ce's site in CeO2 (Fm-3m)", "B on Ce's site in different crystals"], "results": {"r²SCAN": {"method": {"name": "r²SCAN supercell at one k-point, searched from several starting structures in PBEsol, corrected for its size, and set against HSE06's band edges, with the energies of the states that are stable or nearly so from a larger supercell of 117 atoms", "program": "VASP 6.6.1 for the supercells and the alignment of the band edges, and our DFT code for the host's permittivities, gap in HSE06 and competing phases, with our own scripts for the search, the relaxations and the size correction", "known_error": "As it's run here, 23 levels of single acceptors were 0.20 eV from measured ones on average, or 48% of their mean depth, and mostly too deep. It gave no value for 1 more, which may be the harder ones. The tests of the method as it's run here weren't blind: the calculation, and our rules for which values count, were refined after results on those cases had been seen, though nothing was fitted to them. With earlier builds and no larger supercell, a blind test missed our pass mark on 15 acceptors, whose depths were 0.20 eV from measured ones on average (75% of the mean depth), and mostly too large. Formation energies were checked only for 8 interstitial 3d metals in Si, and were 0.43 eV (16%) from measured ones on average, and mostly too low.", "formation_energies": "They are VASP's, all lowered by 0.07 eV, which is our DFT code's difference from it on single points at a charge of −1, each with its own elements. That is because VASP's PAW files here are lighter. At a charge of +3 the shifted energy still lies about 0.11 eV above our DFT code's."}, "values": {"host_band_gap_in_HSE06_eV": 3.63, "stable_charges": [3, 1, -1], "transition_levels": [{"charges": "+3/+1", "above_valence_band_eV": 1.43, "below_conduction_band_eV": 2.2}, {"charges": "+1/-1", "above_valence_band_eV": 1.47, "below_conduction_band_eV": 2.16}], "formation_energy_with_fermi_level_at_valence_band_top_eV": {"+3": 3.61, "+2": 5.81, "+1": 6.46, "0": 8.51, "-1": 9.41}, "formation_energy_with_fermi_level_in_mid_gap_eV": 7.59, "growth_for_these_energies": {"chemical_potentials_from_elements_at_0_K_eV": {"B": 0.0, "Ce": 0.0}}, "further_charges_may_be_stable": true}, "bader_charges": {"method": "Bader's partition of r²SCAN's density in our DFT code, on VASP's structures and spins, in units of e. They are usually much smaller than formal charges.", "by_the_cell's_charge": {"+3": {"guest": 2.42, "atom_that_it_replaces": 2.41, "nearest_neighbours": [{"element": "O", "count": 4, "mean_charge": -1.1, "in_the_perfect_crystal": -1.2}]}, "+1": {"guest": 2.41, "atom_that_it_replaces": 2.41, "nearest_neighbours": [{"element": "O", "count": 3, "mean_charge": -1.28, "in_the_perfect_crystal": -1.2}]}, "−1": {"guest": 2.4, "atom_that_it_replaces": 2.41, "nearest_neighbours": [{"element": "O", "count": 3, "mean_charge": -1.48, "in_the_perfect_crystal": -1.2}]}}}, "second_code": {"method": "Our DFT code repeated the stable states in r²SCAN as single points on VASP's structures and spins, with its own PAW files and its own energies of the elements. It then searched each for a lower electronic state, with the spin free and the atoms held. The structures, the band edges, any change in a larger supercell and any hydrogen-like estimate are taken from the first calculation, so those aren't checked.", "levels_above_valence_band": {"(+3/+1)": {"VASP_eV": 1.43, "dft_eV": 1.46, "difference_as_percent_of_the_gap": 0.9}, "(+1/−1)": {"VASP_eV": 1.47, "dft_eV": 1.5, "difference_as_percent_of_the_gap": 0.7}}, "formation_energy_from_the_elements_in_mid_gap": {"VASP_eV": 7.67, "dft_eV": 7.59, "difference_as_percent": -1.0}, "search_by_charge": {"+3": "It found no state more than 0.05 eV lower.", "+1": "It found no state more than 0.05 eV lower.", "−1": "It found no state more than 0.05 eV lower."}}}, "HSE06": {"method": {"name": "HSE06 supercell at one k-point, with the atoms relaxed from where r²SCAN left them after a search in PBEsol, and corrected for its size, with r²SCAN's changes of energy in a larger supercell of 117 atoms", "program": "Our DFT code, after the semilocal runs in VASP 6.6.1, with our own scripts for the search, the relaxations and the size correction", "known_error": "As it's run here, 22 levels of single acceptors were 0.12 eV from measured ones on average, or 29% of their mean depth. It gave no value for 2 more, which may be the harder ones. The tests of the method as it's run here weren't blind: the calculation, and our rules for which values count, were refined after results on those cases had been seen, though nothing was fitted to them."}, "values": {"host_band_gap_eV": 3.63, "stable_charges": [3, 1, -1], "transition_levels": [{"charges": "+3/+1", "above_valence_band_eV": 1.62, "below_conduction_band_eV": 2.01}, {"charges": "+1/-1", "above_valence_band_eV": 1.68, "below_conduction_band_eV": 1.95}], "further_charges_may_be_stable": true}}, "DD-RSH-CAM": {"method": {"name": "DD-RSH-CAM supercell at one k-point, with the atoms relaxed from where r²SCAN left them after a search in PBEsol, and corrected for its size, with r²SCAN's changes of energy in a larger supercell of 117 atoms", "program": "Our DFT code, after the semilocal runs in VASP 6.6.1, with our own scripts for the search, the relaxations and the size correction", "known_error": "As it's run here, 20 levels of single acceptors were 0.53 eV from measured ones on average, or 122% of their mean depth, and mostly too deep. We count that as a miss. It gave no value for 4 more, which may be the harder ones. The tests of the method as it's run here weren't blind: the calculation, and our rules for which values count, were refined after results on those cases had been seen, though nothing was fitted to them."}, "values": {"host_band_gap_eV": 5.13, "stable_charges": [3, 1, -1], "transition_levels": [{"charges": "+3/+1", "above_valence_band_eV": 1.95, "below_conduction_band_eV": 3.18}, {"charges": "+1/-1", "above_valence_band_eV": 2.01, "below_conduction_band_eV": 3.13}], "further_charges_may_be_stable": true}}}, "formation_energy_from_the_elements_in_mid_gap": {"about": "The guest comes from its element at 0 K, and any atom that it replaces returns to its own, so no compound limits their chemical potentials. The Fermi level is in the middle of HSE06's gap, and each method has its own lowest charge there. The elements have r²SCAN's structures and magnetic orders in each method, but for weak moments and moves worth under 0.05 eV, and any change that r²SCAN found in a larger supercell is added in each. Unless it's noted otherwise, the r²SCAN and rev-vdW-DF2 values are VASP's, shifted by our DFT code's difference from it on single points in r²SCAN. The HSE06 value comes from the same code and supercells as its levels, with no dispersion forces. The rev-vdW-DF2 value comes from single points in VASP on r²SCAN's structures and spins, at each charge within 0.5 eV of the lowest in r²SCAN. HSE06's and rev-vdW-DF2's formation energies haven't been checked against measurements. HSE06's value rests on elemental Ce, and a hybrid is poorly suited to a metal with partly filled d bands.", "r²SCAN": {"program": "VASP, shifted towards our DFT code", "charge": -1, "energy_eV": 7.59}, "HSE06": {"program": "our DFT code", "charge": -1, "energy_eV": 7.64, "by_charge_with_fermi_level_at_valence_band_top_eV": {"+3": 2.87, "+1": 6.1, "−1": 9.46}}, "rev-vdW-DF2": {"program": "VASP, shifted towards our DFT code", "charge": -1, "energy_eV": 7.26}, "agreement": {"on_the_sign": "they agree", "spread_eV": 0.38, "spread_as_percent_of_the_mean_size": 5}}, "explaining_quantities": {"about": "These are for the first supercell, and the charges that came out stable, except those whose energy is only an estimate. Each functional relaxes from the last one's structure, and stops once it's predicted to gain under 8 meV more (16 in r²SCAN, after its first step), so distances may be a few hundredths of an Å off its own minimum, or still the last one's. One k-point can split bonds that should be equal, by as much as 6% for a soft centre in a narrow gap, and so a splitting of that size doesn't show a real distortion. A guest's move off its site may be false too. Orbitals are Kohn–Sham ones at the supercell's one k-point, which misses the band edges, and count from that functional's own valence-band top with no correction for the cell's charge, so they aren't transition levels. The nearest atoms needn't all be bonded.", "host_band_edges_on_r²SCAN's_structure_with_the_mean_potentials_aligned": {"r²SCAN": {"valence_band_top_eV": 0.0, "conduction_band_bottom_eV": 2.16}, "HSE06": {"valence_band_top_eV": -0.56, "conduction_band_bottom_eV": 3.07}}, "host_static_permittivity_in_r²SCAN_principal_values": [28.2, 28.2, 28.2], "r²SCAN": {"moments_and_shares": "within VASP's atomic spheres", "nearest_atoms_of_the_replaced_atom_Å": {"O": [2.35, 2.35, 2.35, 2.35, 2.35, 2.35, 2.35, 2.35]}, "by_charge": {"+3": {"nearest_atoms_Å": {"O": [1.46, 1.53, 1.53, 2.45, 2.45, 3.49], "Ce": [2.91]}, "guest_off_its_site_Å": 1.01, "largest_move_of_a_host_atom_Å": 1.46, "the_cell's_moment_μB": 0, "highest_filled_orbital": {"eV": 0.62, "percent_on_the_guest": 0}, "lowest_empty_orbital": {"eV": 2.21, "percent_on_the_guest": 0}}, "+1": {"nearest_atoms_Å": {"O": [1.36, 1.36, 1.43, 2.35, 3.13, 3.15], "Ce": [2.86, 3.29]}, "guest_off_its_site_Å": 1.25, "largest_move_of_a_host_atom_Å": 1.43, "the_cell's_moment_μB": 0, "highest_filled_orbital": {"eV": 0.06, "percent_on_the_guest": 0}, "lowest_empty_orbital": {"eV": 2.22, "percent_on_the_guest": 0}}, "-1": {"nearest_atoms_Å": {"O": [1.37, 1.38, 1.41, 2.92, 3.12, 3.2], "Ce": [2.87, 2.88]}, "guest_off_its_site_Å": 1.37, "largest_move_of_a_host_atom_Å": 0.7, "the_cell's_moment_μB": 0, "highest_filled_orbital": {"eV": -0.01, "percent_on_the_guest": 0}, "lowest_empty_orbital": {"eV": 2.22, "percent_on_the_guest": 0}}}}, "HSE06": {"moments_and_shares": "Hirshfeld's and Voronoi's, in our DFT code", "nearest_atoms_of_the_replaced_atom_Å": {"O": [2.35, 2.35, 2.35, 2.35, 2.35, 2.35, 2.35, 2.35]}, "by_charge": {"+3": {"nearest_atoms_Å": {"O": [1.46, 1.53, 1.53, 2.45, 2.46], "Ce": [2.88, 3.49]}, "guest_off_its_site_Å": 1.03, "largest_move_of_a_host_atom_Å": 1.5, "the_cell's_moment_μB": 0, "highest_filled_orbital": {"eV": 0.68, "percent_on_the_guest": 1}, "lowest_empty_orbital": {"eV": 3.76, "percent_on_the_guest": 0}}, "+1": {"nearest_atoms_Å": {"O": [1.42, 2.34, 3.19, 3.22], "Ce": [2.86, 3.28]}, "guest_off_its_site_Å": 1.28, "largest_move_of_a_host_atom_Å": 1.45, "the_cell's_moment_μB": 0, "highest_filled_orbital": {"eV": 0.03, "percent_on_the_guest": 0}, "lowest_empty_orbital": {"eV": 3.75, "percent_on_the_guest": 0}}, "-1": {"nearest_atoms_Å": {"O": [1.37, 1.37, 1.4, 2.98, 3.08, 3.25], "Ce": [2.85, 2.85]}, "guest_off_its_site_Å": 1.42, "largest_move_of_a_host_atom_Å": 0.7, "the_cell's_moment_μB": 0, "highest_filled_orbital": {"eV": -0.06, "percent_on_the_guest": 0}, "lowest_empty_orbital": {"eV": 3.74, "percent_on_the_guest": 0}}}}, "DD-RSH-CAM": {"moments_and_shares": "Hirshfeld's and Voronoi's, in our DFT code", "nearest_atoms_of_the_replaced_atom_Å": {"O": [2.35, 2.35, 2.35, 2.35, 2.35, 2.35, 2.35, 2.35]}, "by_charge": {"+3": {"nearest_atoms_Å": {"O": [1.46, 1.52, 1.52, 2.45, 2.45], "Ce": [2.88, 3.47]}, "guest_off_its_site_Å": 1.05, "largest_move_of_a_host_atom_Å": 1.51, "the_cell's_moment_μB": 0, "highest_filled_orbital": {"eV": 0.7, "percent_on_the_guest": 1}, "lowest_empty_orbital": {"eV": 5.26, "percent_on_the_guest": 0}}, "+1": {"nearest_atoms_Å": {"O": [1.34, 1.41, 2.33, 3.23, 3.26], "Ce": [2.86, 3.27]}, "guest_off_its_site_Å": 1.3, "largest_move_of_a_host_atom_Å": 1.47, "the_cell's_moment_μB": 0, "highest_filled_orbital": {"eV": 0.06, "percent_on_the_guest": 0}, "lowest_empty_orbital": {"eV": 5.24, "percent_on_the_guest": 0}}, "-1": {"nearest_atoms_Å": {"O": [1.36, 1.36, 1.4, 3.02, 3.03, 3.26], "Ce": [2.83, 2.84]}, "guest_off_its_site_Å": 1.47, "largest_move_of_a_host_atom_Å": 0.72, "the_cell's_moment_μB": 0, "highest_filled_orbital": {"eV": -0.05, "percent_on_the_guest": 0}, "lowest_empty_orbital": {"eV": 5.24, "percent_on_the_guest": 0}}}}}, "structure": {"host": {"relaxed_in": "r²SCAN", "relaxed_by": "our DFT code", "cell": {"a": 5.438}, "sites": [["Ce", "4a", 0, 0, 0], ["O", "8c", 0.25, 0.25, 0.25]], "starting_structure": "a measured one from the Crystallography Open Database"}, "defect_in_r²SCAN": {"supercell_vectors_Å": [[-2.719, 5.438, 8.156], [8.156, 5.438, 2.719], [-8.156, 5.438, -2.719]], "the_16_nearest_atoms_from_the_guest_by_charge_Å": {"+3": [["O", 0.58, 0.59, 1.18], ["O", 0.5, 0.54, -1.26], ["O", 0.37, -1.48, -0.08], ["O", -1.5, 0.3, -0.04], ["O", -2.01, 0.56, 1.28], ["O", 0.6, -2.03, 1.23], ["Ce", 2.05, 2.06, 0.02], ["O", -2.17, -2.26, -1.53], ["Ce", 2.05, -0.68, 2.75], ["Ce", -0.66, 2.08, -2.73], ["Ce", 2.07, -0.65, -2.75], ["O", -2.22, -2.24, 1.52], ["Ce", -0.7, 2.05, 2.78], ["O", 3.31, 0.64, -1.35], ["O", 0.64, 3.34, 1.39], ["O", 3.36, 0.66, 1.41]], "+1": [["O", -1.17, -0.66, -0.2], ["O", 1.21, -0.59, -0.15], ["O", 0.02, 1.42, 0.05], ["O", -1.31, 1.94, -0.2], ["Ce", -0.03, -2.3, -1.69], ["O", -1.49, -0.94, 2.58], ["O", 1.47, -0.94, 2.63], ["Ce", -2.79, 0.56, -1.65], ["Ce", 2.78, 0.48, -1.72], ["O", -1.39, -0.83, -2.93], ["O", 1.34, -0.86, -2.95], ["O", 1.49, 2.03, 2.55], ["O", -1.52, 2.04, 2.58], ["O", 1.34, 1.9, -2.8], ["Ce", 2.7, -2.15, 1.2], ["Ce", -2.7, -2.17, 1.21]], "-1": [["O", 0.52, 1.26, -0.18], ["O", -1.28, -0.5, -0.13], ["O", 0.99, -1.01, -0.04], ["Ce", -0.34, -2.41, -1.52], ["Ce", 2.41, 0.37, -1.52], ["O", -2.01, 2.09, -0.33], ["O", 1.0, -0.98, -2.79], ["O", 1.15, -1.09, 2.78], ["Ce", -3.06, 0.47, -1.44], ["O", -1.72, -1.02, -2.79], ["Ce", -0.41, 3.12, -1.46], ["O", -1.83, -1.1, 2.74], ["O", 1.04, 1.76, -2.81], ["O", 1.16, 1.88, 2.73], ["Ce", 2.36, -2.33, 1.36], ["O", -1.69, 1.7, -2.88]]}}}, "notes": {"on all the methods": ["Charges from +3 to −1 were calculated, in a supercell of 60 atoms whose images lie 10.2 Å apart. There, at one mean-value k-point, away from Γ, VASP relaxed 55 defect structures with PBEsol, and then, with r²SCAN, the best at each charge that the defect held. A relaxation stops, often at its first step in the second functional, once it is predicted to gain under 4 meV more in the first or 8 meV in the second (16 after its first step), and that gain is counted. One that runs out of steps may have up to 50 meV left. The size correction (after Kumagai and Oba) uses a static permittivity of 28. Of the structures in PBEsol, 24 began from random distortions, at charges of +3 and −1. Where PBEsol left other forms near the best there, the lowest few were relaxed in r²SCAN too. Last, nine in PBEsol began from the best structure of a nearby charge, which led to a lower state at a charge of +2 and +1. That stage, with its finds carried to nearby charges, lowered the first supercell's own state by 0.17 eV at +2 and 0.55 eV at +1.", "Much of the conduction-band bottom lies on Ce, whose 4f levels r²SCAN misplaces, so the defect's levels are less sure than usual.", "The search didn't go past a charge of +3, at which two O are bonded to each other. Such a state can often take a further hole, so a higher charge may be stable.", "This B has no valence electron left to give once the defect's charge is −1, so at +1 and +3 the further holes are on the host's atoms.", "Only the nearest neighbours are listed, so longer bonds may be left out.", "Every value leaves out spin–orbit coupling, which in r²SCAN narrows the host's gap by 0.07 eV (3%).", "The host was relaxed with its symmetry kept. On a coarser k-mesh that both codes took, VASP's gap with the supercell's PAW files differs from our DFT code's in HSE06 by −0.149 eV (−4.1%), and in DD-RSH-CAM by −0.248 eV (−4.8%). The conduction-band bottom is set by our DFT code's gap, so depths below it from VASP's cells would change by as much against VASP's own.", "DD-RSH-CAM's share of exact exchange comes from the electronic permittivity in r²SCAN, and wasn't made self-consistent. Fitted to the screening in the random-phase approximation on r²SCAN's bands, its inverse range is 1.46 Å⁻¹.", "The search can still miss a lower structure. In 91 settled defects of a random sample, twelve further random starting structures at each charge that they held lowered the least energy at some Fermi level by over 0.1 eV in 11, in r²SCAN's first supercell. The median of those falls was 0.4 eV (17% of the gap), and the largest 1.9 eV. Counting unstable charges too, 27 of 424 states fell by over 0.1 eV. This record's values include no such further random structures.", "At a charge of +2, the search's last stage replaced its earlier state, for a gain of under 0.5 eV. That earlier state could still be the lower in a larger supercell or a hybrid.", "To scale any error here, 0.1 eV is 2.8% of this crystal's gap in HSE06. The tests and other runs of ours that the methods' notes cite mostly used earlier builds of the programs."], "on r²SCAN": ["Aligned by the mean electrostatic potential, HSE06's valence-band top lies 0.56 eV below r²SCAN's, and its conduction-band bottom 0.91 eV above r²SCAN's, whose gap is 2.16 eV with the supercell's settings. Unless it is said below, a deep level stays put while those edges move, so its depth changes by that edge's shift.", "With r²SCAN, VASP also relaxed the states that are stable or nearly so in a larger supercell, of 117 atoms whose images lie 12.8 Å apart, and corrected them likewise. That changed their energies by +0.25 eV at +3, +0.16 eV at +2, +0.04 eV at +1, +0.05 eV at 0 and +0.07 eV at −1. The results include those changes, while the structures are the first cell's. Any other charge takes the change of the nearest one that was repeated. Counting from the valence-band top, the first cell alone gave (+3/−1) at 1.49 eV. A still larger cell might move (+3/+1) by up to as much again, either way.", "The level (+3/+1) takes more than one electron at once (negative U), and there the charge +2 lies 0.77 eV higher. The level (+1/−1) takes more than one electron at once (negative U), and there the charge 0 lies 0.58 eV higher.", "At a charge of −1, it has 3 O at 1.37 to 1.41 Å, where Ce had 8 O at 2.35 Å (of which 5 O are now 2.92 to 3.76 Å away), and lies 1.4 Å off the site. At a charge of +1, it has 4 O at 1.36 to 2.35 Å, where Ce had 8 O at 2.35 Å (of which 4 O are now 3.13 to 3.63 Å away), and lies 1.3 Å off the site, and one O atom has moved 1.4 Å towards the defect's site, and two O have formed a bond of 1.45 Å.", "HSE06 often makes so wide a gap too narrow, by a few tenths of an eV or, in the widest, by over 2 eV, so levels may lie further from one edge or both than is given, and one just inside the true gap may be missed. The edges' error also passes into the formation energies of charged states, and of those with a shallow or localised carrier.", "At a charge of +3, some of the holes are in a bond between the host's own O atoms. In r²SCAN the lowest such bond that we found in the perfect crystal, calculated likewise, has its own level (+2/0) 0.62 eV above the valence-band top. To move two of the defect's holes into one far away would cost 1.62 eV at +3. The perfect crystal wasn't tried with several such bonds, which may attract each other, so a level at which a second one forms may still be the host's.", "The formation energies count from the elements at 0 K, and not from a real growth, since a compound that limits that is held out so that predictions can be checked on it. So they don't tell how readily the defect forms, and may be below zero.", "Between the charges +3 and +1 this B's Bader charge changes by only 0.01 e, so the carriers that make that difference probably lie mostly on the host's atoms.", "Between the charges +1 and −1 this B's Bader charge changes by only 0.01 e, so the carriers that make that difference probably lie mostly on the host's atoms."], "on HSE06": ["Our DFT code then relaxed the perfect cell and five of the defect's structures in HSE06, on the same lattice. The perfect cell's atoms hardly moved. The valence-band top is the perfect cell's highest level, moved by HSE06's step from its k-point to the true top, and the gap of 3.6 eV is HSE06's by our DFT code.", "At each structure's end our DFT code searched for a lower electronic state, with the net spin free. The atoms were held in that search, so it can miss a state that is lower only once they have moved. For the states that count it found none more than 0.03 eV lower.", "With r²SCAN, VASP also relaxed the states that are stable or nearly so in a larger supercell, of 117 atoms whose images lie 12.8 Å apart, and corrected them likewise. That changed their energies by +0.25 eV at +3, +0.16 eV at +2, +0.04 eV at +1, +0.05 eV at 0 and +0.07 eV at −1. HSE06 wasn't run in that cell, and its energies at those charges are given the same changes. A still larger cell might move a level by up to as much again, either way. Any other charge takes the change of the nearest one that was repeated.", "As the Fermi level rises through the gap, the defect's charge goes from +3 to +1, then −1. (+3/+1) lies 1.62 eV above the valence-band top and 2.01 eV below the conduction-band bottom. It takes more than one electron at once (negative U), and there the charge +2 lies 0.87 eV higher. (+1/−1) lies 1.68 eV above the valence-band top and 1.95 eV below the conduction-band bottom. It takes more than one electron at once (negative U), and there the charge 0 lies 0.65 eV higher.", "Counting from the valence-band top, the study from r²SCAN's energies, in the same gap, has (+3/+1) at 1.43 eV; (+1/−1) at 1.47 eV.", "At a charge of −1, it has 3 O at 1.37 to 1.40 Å, where Ce had 8 O at 2.35 Å (of which 5 O are now 2.98 to 3.84 Å away), and lies 1.4 Å off the site, and 3 O atoms have moved 0.6 to 0.7 Å off their sites.", "The defect's own relaxation in HSE06 gained 0.08 eV at +3, 0.09 eV at +2, 0.09 eV at +1, 0.12 eV at 0 and 0.10 eV at −1.", "HSE06 often makes so wide a gap too narrow, by a few tenths of an eV or, in the widest, by over 2 eV, so levels may lie further from one edge or both than is given, and one just inside the true gap may be missed.", "At a charge of +3, some of the holes are in a bond between the host's own O atoms. In HSE06 the lowest such bond that we found in the perfect crystal, calculated likewise, has its own level (+2/0) 0.94 eV above the valence-band top. The perfect crystal wasn't tried with several such bonds, which may attract each other, so a level at which a second one forms may still be the host's."], "on DD-RSH-CAM": ["Our DFT code then relaxed the perfect cell and five of the defect's structures in DD-RSH-CAM, on the same lattice. The perfect cell's atoms hardly moved. The valence-band top is the perfect cell's highest level, moved by DD-RSH-CAM's step from its k-point to the true top, and the gap of 5.1 eV is DD-RSH-CAM's by our DFT code. DD-RSH-CAM's share of exact exchange falls from 100% at short range to 15% at long range, which is the inverse of the crystal's electronic permittivity, and is half way between at 0.3 Å. Where a band edge is made of f levels, DD-RSH-CAM's gap can be far too wide. In our tests of CeO₂ and ThO₂, whose f shells are empty, it is 5.0 and 7.3 eV, where HSE06 gives 3.6 and 6.1.", "At each structure's end our DFT code searched for a lower electronic state, with the net spin free. The atoms were held in that search, so it can miss a state that is lower only once they have moved. For the states that count it found none more than 0.03 eV lower.", "With r²SCAN, VASP also relaxed the states that are stable or nearly so in a larger supercell, of 117 atoms whose images lie 12.8 Å apart, and corrected them likewise. That changed their energies by +0.25 eV at +3, +0.16 eV at +2, +0.04 eV at +1, +0.05 eV at 0 and +0.07 eV at −1. DD-RSH-CAM wasn't run in that cell, and its energies at those charges are given the same changes. A still larger cell might move a level by up to as much again, either way. Any other charge takes the change of the nearest one that was repeated.", "As the Fermi level rises through the gap, the defect's charge goes from +3 to +1, then −1. (+3/+1) lies 1.95 eV above the valence-band top and 3.18 eV below the conduction-band bottom. It takes more than one electron at once (negative U), and there the charge +2 lies 0.59 eV higher. (+1/−1) lies 2.01 eV above the valence-band top and 3.13 eV below the conduction-band bottom. It takes more than one electron at once (negative U), and there the charge 0 lies 0.36 eV higher.", "Counting from the valence-band top, the study from r²SCAN's energies, in HSE06's gap of 3.6 eV, has (+3/+1) at 1.43 eV; (+1/−1) at 1.47 eV. That puts (+3/+1) 2.20 eV and (+1/−1) 2.16 eV below HSE06's conduction-band bottom.", "At a charge of −1, it has 3 O at 1.36 to 1.40 Å, where Ce had 8 O at 2.35 Å (of which 5 O are now 3.02 to 3.87 Å away), and lies 1.5 Å off the site, and 3 O atoms have moved 0.6 to 0.7 Å off their sites. At a charge of +1, it has 4 O at 1.34 to 2.33 Å, where Ce had 8 O at 2.35 Å (of which 4 O are now 3.23 to 3.71 Å away), and lies 1.3 Å off the site, and one O atom has moved 1.5 Å towards the defect's site, and two O have formed a bond of 1.42 Å.", "The defect's own relaxation in DD-RSH-CAM gained 0.20 eV at +3, 0.23 eV at +2, 0.21 eV at +1, 0.36 eV at 0 and 0.32 eV at −1.", "The following capture's numbers are only for information, and aren't settled, since one of its two states isn't counted as stable. At a charge of 0 the defect can capture an electron from the conduction-band bottom, which frees 3.49 eV. The atoms then move, by 3.4 amu^½ Å in mass-weighted distance, and give 1.47 eV to phonons, so the emission peaks at 2.02 eV. Of that relaxation, 0.28 eV is the correction for the cell's size, mostly for the ions' polarisation beyond it. The motion and its forces are only those within the cell. By the forces that set off that motion, the phonons' mean energy is 42 meV, and so the Huang–Rhys factor is 35. That makes the band 0.59 eV wide at half its height in the cold, and 0.72 eV at 300 K. The two states' parabolas cross 0.69 eV up, which is the classical barrier to capture without light. Any error in DD-RSH-CAM's gap passes into these energies. This capture is at the level (0/−1), 1.65 eV above the valence-band top and 3.49 eV below the conduction-band bottom. That isn't among the levels above, since the state at a charge of 0 misses being stable by 0.36 eV where it comes nearest. In that state, with one unpaired electron and 88% of the atoms' spin on one O, it has 3 O at 1.36 to 1.40 Å, where Ce had 8 O at 2.35 Å (of which 5 O are now 3.01 to 3.72 Å away), and lies 1.5 Å off the site, and 3 O atoms have moved 0.6 to 0.7 Å off their sites.", "At a charge of +3, some of the holes are in a bond between the host's own O atoms. In DD-RSH-CAM the lowest such bond that we found in the perfect crystal, calculated likewise, has its own level (+2/0) 1.36 eV above the valence-band top. To move two of the defect's holes into one far away would cost 1.19 eV at +3. The perfect crystal wasn't tried with several such bonds, which may attract each other, so a level at which a second one forms may still be the host's."]}, "run_times": ["HSE06 single point, with a search for lower states, in our DFT code (60 atoms): 368 s on 8 vCPUs (AMD EPYC).", "HSE06 relaxation, with a search for lower states, in our DFT code, 6 runs (60 atoms): 388 to 4,560 s each on 8 vCPUs (Intel Xeon).", "HSE06 band edges of the host in our DFT code (3 atoms): 9 s on 16 vCPUs (AMD EPYC).", "DD-RSH-CAM single point, with a search for lower states, in our DFT code, 2 runs (60 atoms): 702 to 804 s each on 8 vCPUs (AMD EPYC, Intel Xeon).", "DD-RSH-CAM relaxation, with a search for lower states, in our DFT code, 7 runs (60 atoms): 564 to 5,628 s each on 8 vCPUs (AMD EPYC, Intel Xeon).", "DD-RSH-CAM band edges of the host in our DFT code (3 atoms): 10 s on 16 vCPUs (AMD EPYC).", "HSE06 single point of a reference in our DFT code, 2 runs (1 to 12 atoms): 20 to 25 s each on 8 vCPUs (AMD EPYC).", "r²SCAN single point, with a search for lower states, in our DFT code, 4 runs (60 atoms): 41 to 140 s each on 8 vCPUs (AMD EPYC, Intel Xeon).", "r²SCAN single point of a reference in our DFT code, 2 runs (1 to 12 atoms): 3 to 4 s each on 8 vCPUs (AMD EPYC)."]}